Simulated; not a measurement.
{"formula": "Nd3NbO7", "space_group": "Cmcm", "property": "band gap", "method": {"name": "HSE06, without phonons or spin–orbit coupling", "program": "our DFT code"}, "notes": ["Real 4f levels can lie within the gap, and absorb light below it.", "Coordinates of k are in the reciprocal axes of the conventional cell.", "The remaining notes are on the crystal's structure and ground state.", "A real form can lie above another if it is made at high pressure or temperature. DFT can also misrank two forms, as r²SCAN puts rutile above anatase, and hcp Co above bcc.", "Nd is calculated as trivalent, with its 4f electrons held in the core, so their moment and levels are left out. Its PAW file is pslibrary's, regenerated with an added f projector that was set by agreement with VASP."], "caution": "The crystal's structure or ground state is in some doubt; see the notes after the results.", "values": {"band_gap_eV": 4.28, "gap_type": "indirect", "valence_top_at": "zone-boundary point k = (1, 0, 0)", "conduction_bottom_at": "zone-boundary point k = (0.5, 0.5, 0)", "least_direct_gap_eV": 4.32, "least_direct_gap_at": "zone-boundary point k = (1, 0, 0)"}, "structure": {"cell": {"a": 10.975, "b": 7.483, "c": 7.674}, "sites": [["Nd", "4a", 0, 0, 0], ["Nd", "8g", 0.2251, 0.2988, 0.25], ["Nb", "4b", 0, 0.5, 0], ["O", "4c", 0, 0.4283, 0.25], ["O", "8g", 0.1309, 0.0242, 0.25], ["O", "16h", 0.1261, 0.3132, 0.536]], "relaxed_in": "r²SCAN", "starting_structure": "a calculated one from the Materials Project"}, "ground_state": {"method": "r²SCAN", "program": "our DFT code", "energy_above_hull_meV_per_atom": 10, "band_gap_eV": 3.28, "magnetic_order_without_4f_moments": "none"}, "notes_on_the_results": {"notes": ["The remaining notes are on the crystal's structure and ground state.", "The crystal lies 10 meV per atom above another structure of this formula, one from the Materials Project in space group Pnma."], "on_the_method": {"known_error": "In our tests on 35 oxides of early transition metals to which it gave over 4 eV, HSE06's gap was always wider than the measured one, mostly an edge of absorption, by 1.0 eV on average."}}, "run_times": {"this_property": ["Our DFT code, HSE06 single point with band energies (22 atoms, 3×3×3 k-mesh, bands at 6 k-points): 2.9 min on 16 vCPUs (AMD EPYC)."]}}